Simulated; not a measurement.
{"formula": "MnPtSn", "space_group": "F-43m", "property": "the formation energy and the cohesive energy", "method": {"name": "the RPA on formation and cohesion, starting from the crystal as relaxed in r²SCAN", "program": "VASP 6.6.1", "as_run": ["VASP calculated the energy by the RPA, with exact exchange, on r²SCAN's orbitals, for the structure that r²SCAN relaxed, and moved no atom."], "in_general": "Exact exchange plus correlation in the random-phase approximation (RPA), on r²SCAN's orbitals, for the relaxed crystal, its elements and most free atoms, without vibrations. It takes metals and magnets. In our tests it missed 41 measured formation enthalpies by 0.05 eV per atom on average, and r²SCAN by 0.07. Twelve light insulators' cohesive energies were 0.1 to 0.4 eV per atom below the measurements in Goldzak et al. (2022). VASP gives the exchange and correlation energies. In a second check, our DFT code repeats them for the crystal and most elements, but no free atom. Our own scripts combine and extrapolate runs with several cutoffs, k-meshes, boxes and frozen cores.", "caveats": ["In our two tests on magnetic alloys the RPA was no surer than r²SCAN: both came within 0.02 eV per atom of CoPt's measured formation enthalpy, and bound FePt about 0.1 too strongly.", "The error is judged from the changes with the k-mesh and from tests against a second program. The cohesive energy's error also has an allowance for the free atoms, which is largest, and partly a guess, for an open d shell. Both errors leave out the RPA's own error."]}, "notes": ["VASP calculated the energy by the RPA, with exact exchange, on r²SCAN's orbitals, for the structure that r²SCAN relaxed, and moved no atom.", "In our two tests on magnetic alloys the RPA was no surer than r²SCAN: both came within 0.02 eV per atom of CoPt's measured formation enthalpy, and bound FePt about 0.1 too strongly.", "Each code has its own such shift, which cancels in a formation energy as far as the atoms keep their elements' moments.", "The error is judged from the changes with the k-mesh and from tests against a second program. The cohesive energy's error also has an allowance for the free atoms, which is largest, and partly a guess, for an open d shell. Both errors leave out the RPA's own error. The calculations went as far as 216 k-points for MnPtSn."], "values": {"formation_energy_by_the_RPA_in_eV_per_atom": null, "cohesive_energy_by_the_RPA_in_eV_per_atom": null}, "structure": {"cell": {"a": 6.206}, "sites": [["Mn", "4a", 0, 0, 0], ["Pt", "4c", 0.25, 0.25, 0.25], ["Sn", "4b", 0.5, 0.5, 0.5]], "relaxed_in": "r²SCAN", "starting_structure": "a measured one from the Crystallography Open Database"}, "notes_on_the_results": {"notes": ["Formation energy by the RPA: −0.54 ± 0.04 eV per atom, from α-Mn (space group I-43m), fcc Pt (space group Fm-3m) and white Sn (space group I4_1/amd), whose energies were found beforehand. That form of Mn is over our size limit for this set-up of the RPA, so its energy is taken as that of antiferromagnetic γ-Mn (space group I4/mmm), less the 64 meV per atom by which PBE puts that above it. r²SCAN makes the moments of metallic Mn too large, so the magnetic part of its energy is the RPA's on PBEsol's orbitals, which in VASP lowers the metal's energy by 0.03 eV for each Mn atom. Solid Pt and Sn are as r²SCAN+rVV10 relaxed them, and Mn as PBE did.", "This result is too unsure to count as a result, since MnPtSn's electrons didn't settle in the same state in all of its runs.", "r²SCAN itself gives a formation energy of −0.551 eV per atom, from antiferromagnetic δ-Mn (space group Im-3m, lower in r²SCAN than its usual form) and grey Sn (space group Fd-3m).", "Cohesive energy by the RPA: 4.31 ± 0.11 eV per atom, from free atoms, without zero-point motion. For comparison, it gives 2.46 for α-Mn, 5.6 ± 0.3 for fcc Pt and 3.28 for white Sn, in eV per atom.", "r²SCAN itself gives a cohesive energy of 4.61 eV per atom. All of these leave out spin–orbit coupling, which lowers a free atom of Pt or Sn, whose shell is open. That alone would make a measured cohesive energy lower, by up to about 0.28 eV per atom.", "MnPtSn was run with spin, in the magnetic order that it was relaxed in, and r²SCAN's orbitals give it up to 4.0 μB on an atom.", "The energy of MnPtSn is lowered by an estimated 0.01 eV per atom, in step with its pure elements' when their magnetism is taken from PBEsol's orbitals, which give truer moments."]}, "run_times": {"this_calculation": ["Choice of k-meshes: 2 s on 4 vCPUs (AMD EPYC).", "VASP, r²SCAN ground state, 2 runs (3 atoms, spin-polarised): 28 s (3×3×3 k-mesh) and 17 min (18×18×18 k-mesh) on 16 vCPUs.", "VASP, RPA@r²SCAN total energy with its ground state (3 atoms, 3×3×3 k-mesh, 460 eV cutoff, all bands, 307 eV response cutoff, spin-polarised): 9.7 min on 32 vCPUs (AMD EPYC).", "VASP, EXX@r²SCAN energy with its ground state, 2 runs (3 atoms, 3×3×3 k-mesh, spin-polarised): 40 to 45 s each on 16 vCPUs (AMD EPYC).", "VASP, RPA@r²SCAN total energy at reduced cutoffs with its ground state, 2 runs (3 atoms, 380 eV cutoff, bands to 190 eV, 130 eV response cutoff, spin-polarised): 3.7 min (3×3×3 k-mesh) and 5.1 min (4×4×4 k-mesh) on 16 vCPUs (AMD EPYC).", "VASP, RPA@r²SCAN total energy at reduced cutoffs with its ground state (3 atoms, 6×6×6 k-mesh, 380 eV cutoff, bands to 190 eV, 130 eV response cutoff, spin-polarised): 21 min on 32 vCPUs (AMD EPYC).", "Together these used 24 vCPU-hours."]}}